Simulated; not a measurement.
{"formula": "K2ZnCl4", "space_group": "Pna2_1", "property": "spontaneous polarisation and its reversal", "method": {"name": "r²SCAN+rVV10, by the Berry phase along a path from a relaxed non-polar structure, at 0 K", "program": "The DFT code, with our own scripts for that structure, the path, the branch and the barrier", "known_error": "In our tests on 22 ferroelectric phases, the polarisation at 0 K was typically 28% from the one measured at finite temperature and usually too high, by half or more in all five with barriers under 5 meV per atom. At worst it was 6.6 times the measured one in SrBi₂Ta₂O₉ and 3.5 times in Sn₂P₂S₆, or 1.9 and 2.3 times other published values, which we took up only after seeing those misses. No measurement tests the barrier or the field."}, "notes": ["The polarisation is the change from the reference, a non-polar structure halfway to the reversed crystal, on the one branch that the Berry phase follows over 5 points of a path from there to the crystal, which are interpolated and not relaxed. It is the charge that this route carries, and one that moves other atoms, or turns whole molecules, can give another size or the opposite sign.", "The reference was relaxed with its symmetry held, and is given with its own axes, origin and order of sites.", "The shifts of the crystal's sites run from the reference to the crystal, and are measured from the mean of the Cl atoms.", "Of three far references that were found, DFT was given only the one that a learned potential, PET-OMat, chose after relaxing each itself. No value here is the potential's.", "References were sought only in the crystal's primitive cell. An antipolar order that needs a larger cell wasn't tried, and could lie far lower, even below the crystal.", "The remaining notes are on the crystal's structure and ground state.", "The gap of a halide in r²SCAN+rVV10 is typically 25 to 35% too narrow, by our tests."], "caution": "Some of these results are doubtful; see the notes after them.", "structure": {"cell": {"a": 8.83, "b": 12.405, "c": 7.012}, "sites": [["K", "4a", 0.0192, 0.1787, 0], ["K", "4a", 0.1156, 0.4304, 0.4989], ["Zn", "4a", 0.2162, 0.0746, 0.4978], ["Cl", "4a", 0.0362, 0.9205, 0.9932], ["Cl", "4a", 0.1766, 0.6534, 0.7417], ["Cl", "4a", 0.1861, 0.4051, 0.9982], ["Cl", "4a", 0.1785, 0.6542, 0.2541]], "relaxed_in": "r²SCAN+rVV10", "starting_structure": "a calculated one from the Materials Project"}, "values": {"spontaneous_polarisation_μC_per_cm2": 0.4, "switching_barrier_upper_bound_meV_per_atom": 0.0, "polar_well_depth_upper_bound_meV_per_atom": 0.0, "ideal_switching_field_upper_bound_MV_per_cm": null, "its_components_along_the_axes_μC_per_cm2": {"c": 0.4}, "quanta_between_branches_μC_per_cm2": {"c": 14.6}, "shifts_along_the_polarisation_Å": {"K1": 0.02, "K2": 0.02, "Zn": 0.01, "Cl1": -0.03, "Cl2": 0.01, "Cl3": 0.01, "Cl4": 0.01}, "reference_band_gap_eV": 5.13, "reference_energy_above_the_crystal_meV_per_atom": 0.0, "reference_structure": {"space_group": "Pnma", "cell": {"a": 8.83, "b": 7.012, "c": 12.405}, "sites": [["K", "4c", 0.0192, 0.25, 0.1787], ["K", "4c", 0.3844, 0.25, 0.9304], ["Zn", "4c", 0.2838, 0.25, 0.5746], ["Cl", "4c", 0.0362, 0.25, 0.9205], ["Cl", "4c", 0.1861, 0.25, 0.4051], ["Cl", "8d", 0.1776, 0.5062, 0.6538]]}}, "ground_state": {"method": "r²SCAN+rVV10", "program": "dft", "energy_above_hull_meV_per_atom": 8, "magnetic_order": "none"}, "notes_on_the_results": {"notes": ["The energy hardly changes along the path, so the calculation can't tell whether the crystal is polar at all.", "No switching field is given, since the polarisation is under 1 μC/cm².", "The path has a gap at every point that was calculated.", "The search went on to far references, which take a large shear, or a shift of over 1.2 Å for some atom or 0.56 Å as a root mean square. Their paths' values are printed only for comparison, since a real crystal may well not switch by so long a route.", "A far one, in space group P2_1/c, lies 159 meV per atom above the crystal. Its unrelaxed path's barrier is 430 meV per atom, and it carries 0.4 μC/cm².", "The remaining notes are on the crystal's structure and ground state.", "The crystal's structure is within 0.1 Å of space group Pnma.", "The crystal lies 8 meV per atom above another structure of this formula, in space group Pna2_1."]}, "run_times": {"this_property": ["r²SCAN+rVV10 relaxation, 3 runs (28 atoms): from 12 s (20 k-points, 2 steps) to 34 s (12 k-points, 12 steps) on 16 vCPUs (AMD EPYC), summing to 59 s.", "r²SCAN+rVV10 single point, 2 runs (28 atoms): 15 s (48 k-points) and 19 s (60 k-points) on 16 vCPUs (AMD EPYC).", "r²SCAN+rVV10 single point with band energies, 4 runs (28 atoms): from 12 s (18 k-points, bands at 4 k-points) to 23 s (18 k-points, bands at 44 k-points) on 16 vCPUs (AMD EPYC), summing to 69 s.", "r²SCAN+rVV10 single point with Berry-phase polarisation, 16 runs (28 atoms): from 9 s to 19 s (both of those: 36 k-points) on 16 vCPUs (AMD EPYC), summing to 4.4 min.", "The learned potential PET-OMat, screening of polarisation-switching paths (28 atoms, 3 paths): 31 s on 4 vCPUs (AMD EPYC).", "Together these used 1.9 vCPU-hours."]}}